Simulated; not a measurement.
{"formula": "La6NiBi2", "space_group": "P-62m", "property": "magnetic moments under pressure", "method": {"name": "r²SCAN+rVV10, from cells of slightly less and more volume with the shape and atoms relaxed, at 0 K", "program": "dft", "known_error": "In our tests of r²SCAN on three strongly magnetic metals, the net moment's fall with pressure was within 12% of the measured one in two of them, but three times too small in YFe₂, and in 29 crystals whose d ln m/d ln V was 1 or more, another meta-GGA found no magnetic order in half, and typically differed by a factor of two in the rest."}, "notes": ["The values leave out spin–orbit coupling.", "The remaining notes are on the crystal's structure and ground state.", "r²SCAN+rVV10 can give a metal moments that are too large, or that the real one lacks, and can choose the wrong order."], "caution": "The crystal's structure or ground state is in some doubt; see the notes after the results.", "values": {"log_moment_slope_with_log_volume": 2.57, "hydrostatic_bulk_modulus_GPa": 45.1}, "structure": {"cell": {"a": 8.818, "c": 4.243}, "sites": [["La", "3f", 0.4129, 0, 0], ["La", "3g", 0.7688, 0, 0.5], ["Ni", "1a", 0, 0, 0], ["Bi", "2d", "1/3", "2/3", 0.5]], "relaxed_in": "r²SCAN+rVV10", "starting_structure": "a calculated one from the Alexandria database"}, "ground_state": {"method": "r²SCAN+rVV10", "program": "dft", "energy_above_hull_meV_per_atom": 40, "magnetic_order": "ferrimagnetic", "kind_of_order_is_decided_in_this_method": false}, "notes_on_the_results": {"notes": ["With 2% less and more volume (steps of 0.02 in ln V), and the shape and atoms relaxed, in the same magnetic order, the pressure changes by +0.93 and −0.88 GPa, which is a bulk modulus of 45.1 GPa. Each 1% of volume changes a by 0.29% and c by 0.42%.", "The integral of the spin density's size, which is 0.38 μB per atom, changes by −5.54% when squeezed and by +4.74% when stretched, so d ln m/d ln V is 2.57. The net moment changes by −0.076 and +0.067 μB per formula unit.", "The remaining notes are on the crystal's structure and ground state.", "The magnetic order is undecided, since the lowest states are too close to rank with confidence.", "In its magnetic order, a distortion strains the crystal by up to 0.4% and shifts atoms by up to 0.04 Å, which is averaged out in the structure that is given."]}, "run_times": {"this_property": ["r²SCAN+rVV10 relaxation in a fixed cell, 8 runs (9 atoms, 360 k-points, spin-polarised): from 87 s (3 steps) to 9.6 min (4 steps) on 16 vCPUs, summing to 30 min."]}}